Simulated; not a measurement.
{"formula": "Sr2NiPt", "space_group": "Amm2", "property": "plasma frequency and Fermi velocity", "method": {"name": "r²SCAN", "program": "The DFT code and BoltzTraP2 26.3.1", "known_error": "In our tests on 28 metals, its plasma frequencies missed the measured ones by 13% in the median and were mostly too high, most of all in the magnets Fe and FeSn, at 1.7 and 2.6 times the measured."}, "notes": ["BoltzTraP2 interpolated the bands from 808 irreducible k-points. The sums over the Fermi surface are at 300 K, without spin–orbit coupling. The plasma frequency is Drude's, unscreened. All electrons are taken to have one mean free path λ, which isn't calculated. Correlations that make electrons heavier are left out."], "values": {"plasma_frequency_eV": 2.72, "rms_fermi_velocity_1e5_m_per_s": 3.6, "resistivity_times_mean_free_path_1e-16_ohm_m2": 27.5, "lowest_plasma_frequency_eV": 2.02, "highest_plasma_frequency_eV": 3.31, "resistivity_times_mean_free_path_along_best_axis_1e-16_ohm_m2": 16.3, "resistivity_times_mean_free_path_along_worst_axis_1e-16_ohm_m2": 62.9}, "structure": {"cell": {"a": 4.393, "b": 4.511, "c": 10.768}, "sites": [["Sr", "2a", 0, 0, 0], ["Sr", "2b", 0.5, 0, 0.2863], ["Ni", "2a", 0, 0, 0.6848], ["Pt", "2b", 0.5, 0, 0.5923]], "relaxed_in": "r²SCAN", "starting_structure": "a calculated one from the Alexandria database"}, "ground_state": {"method": "r²SCAN", "program": "dft", "energy_above_hull_meV_per_atom": 80, "magnetic_order": "none"}, "notes_on_the_results": {"notes": ["The plasma frequency is 3.31 eV along a, 2.68 along c and 2.02 along b, with a root mean square of 2.72. On their own k-mesh, these sums have 0.59 states per eV and atom at the Fermi level.", "The resistivity times λ is 16.3 × 10⁻¹⁶ Ω m² along a, 31.5 along c and 62.9 along b, with a harmonic mean of 27.5."]}, "run_times": {"this_property": ["r²SCAN single point with band energies, 4 runs (4 atoms, 420 k-points): from 28 s (bands at 125 k-points) to 59 s (bands at 320 k-points) on 4 vCPUs (Intel Xeon), summing to 2.7 min.", "r²SCAN single point with band energies (4 atoms, 420 k-points, bands at 808 k-points): 14 s on 16 vCPUs (Intel Xeon).", "BoltzTraP2, band interpolation and Boltzmann transport, 3 runs (4 atoms): from 5 s (4 bands, 335 irreducible k-points) to 7 s (4 bands, 808 irreducible k-points) on 4 vCPUs (AMD EPYC), summing to 18 s.", "Together these used 16 vCPU-minutes."]}}